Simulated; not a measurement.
{"material": "Cd(0001) on GaN(11−20) (wurtzite structure)", "family": "metal films on covalent crystals", "design": {"metal": "Cd(0001)", "substrate": "GaN(11-20)"}, "interface": "Cd(0001) on GaN(11−20) (wurtzite structure)", "metal_structure": "hcp", "model": "A clean film on a clean face, at 0 K. It is strained to a common cell with at least six of its atoms to a layer, and never to a smaller one or a multiple of that, even where the two lattices match, so it usually meets the face at many different sites. The work of adhesion is the work to part them, or twice the metal's surface energy if that is less. The contact angle follows from it by the Young–Dupré equation.", "method": "r²SCAN+rVV10 with PAW at 450 eV, in the DFT code. The learned potential PET-MAD searched for the face's reconstruction and the film's placing, and DFT relaxed the lowest that it found, with the ceramic's lower half held and the film's outer layers rigid. There is no dipole correction. The metal's surface energy is for the film's own strain, by r²SCAN+rVV10, with its own PAW datasets and a smooth cutoff centred on 390 eV. The crystal was strained in the plane as the film is, and its planes' spacing was relaxed. A slab of eight such planes, with one cell in the plane and so no room to reconstruct, was relaxed along its normal, and counted from that crystal. Left free, its planes had moved sideways by under 0.5 Å. With no strain that method gives 0.46 J/m², against 0.46 at 450 eV in the DFT code. Each material's crystal, the ceramic's surface energy and an insulator's band edges were calculated once beforehand, and aren't among this design's timed runs. The crystals and edges are from the DFT code, and a surface energy whose method isn't given above is from the DFT code.", "check_against_measurements": {"summary": "This method failed its check. The work of adhesion was compared with published wetting, mostly read at second hand. Nearly all is of liquid drops, whose works were divided by 0.78, the median ratio of the liquids' measured tensions to the calculated surface energies. On 27 pairs, changes were 0.65 J/m² off, where 0.45 was allowed and predicting none gives 0.61, and the values were 0.7 J/m² too high on average, perhaps because the measured faces were oxidised. Changes of metal on one crystal were 0.44 off, against 0.70, and changes of crystal 0.92, against 0.36. The angle was not scored, and the height and the barrier are unchecked. Only six of the listed crystals were compared, and no film of Sb, Bi or a compound.", "properties": {}}, "caution": "Some of these results are doubtful; see the notes after them.", "work_of_adhesion_J_per_m2": 1.01, "work_to_part_J_per_m2": 1.11, "work_to_part_before_sides_relax_J_per_m2": 1.76, "work_to_part_by_PET_MAD_J_per_m2": 0.75, "given_back_as_sides_relax_J_per_m2": {"film": 0.31, "ceramic": 0.34}, "contact_angle_degrees": 0, "metal_surface_energy_J_per_m2": 0.51, "ceramic_surface_energy_mean_of_both_faces_J_per_m2": 2.18, "first_layer_above_highest_ceramic_atom_angstrom": 2.19, "first_layer_to_nearest_ceramic_atom": {"Cd–Ga": {"least_angstrom": 2.81, "mean_angstrom": 3.0, "film_atoms": 14, "film_atoms_near_the_least": 10, "near_means_within_angstrom": 0.35}, "Cd–N": {"least_angstrom": 2.24, "mean_angstrom": 2.74, "film_atoms": 14, "film_atoms_near_the_least": 8, "near_means_within_angstrom": 0.35}}, "in_the_top_angstrom_of_a_cell_of_the_bare_face": "2 N and 2 Ga", "area_angstrom2": 113.8, "film_principal_strains": [0.0589, 0.0059], "angle_as_laid_between_film_shortest_in_plane_bond_and_face_shortest_repeat_degrees": 31.3, "k_mesh": [5, 1, 1], "electron_barrier_with_HSE06_edges_eV": 1.26, "ceramic_HSE06_gap_on_its_mesh_eV": 3.25, "barrier_range_over_the_middle_atoms_eV": 0.2, "barrier_definition": "The bulk's HSE06 conduction edge, lined up on the electrostatic potential at the slab's middle atoms, less the slab's r²SCAN+rVV10 Fermi level. The range is the span of those atoms' line-ups. That span is between single sites of a thin, relaxed slab, and isn't the mean's error. In 173 test designs the innermost atoms alone moved the mean by at most about 0.25 eV.", "bulk_HSE06_and_r2SCAN_edges_seconds_on_16_CPUs": 12, "structure_relaxed_by_PET_MAD": {"cell_angstrom": [[0.0, 5.173, 0.0], [-22.006, 0.0, 0.0], [0.0, 0.0, 29.719]], "elements": ["Ga", "Ga", "Ga", "Ga", "Ga", "Ga", "Ga", "Ga", "N", "N", "N", "N", "N", "N", "N", "N", "Ga", "Ga", "Ga", "Ga", "N", "N", "N", "N", "Ga", "Ga", "Ga", "Ga", "N", "N", "N", "N", "Ga", "Ga", "Ga", "Ga", "Ga", "Ga", "Ga", "Ga", "N", "N", "N", "N", "N", "N", "N", "N", "Ga", "Ga", "Ga", "Ga", "Ga", "Ga", "Ga", "Ga", "N", "N", "N", "N", "N", "N", "N", "N", "Ga", "Ga", "Ga", "Ga", "Ga", "Ga", "Ga", "Ga", "N", "N", "N", "N", "N", "N", "N", "N", "Ga", "Ga", "Ga", "Ga", "N", "N", "N", "N", "Ga", "Ga", "Ga", "Ga", "N", "N", "N", "N", "Cd", "Cd", "Cd", "Cd", "Cd", "Cd", "Cd", "Cd", "Cd", "Cd", "Cd", "Cd", "Cd", "Cd", "Cd", "Cd", "Cd", "Cd", "Cd", "Cd", "Cd", "Cd", "Cd", "Cd", "Cd", "Cd", "Cd", "Cd", "Cd", "Cd", "Cd", "Cd", "Cd", "Cd", "Cd", "Cd", "Cd", "Cd", "Cd", "Cd", "Cd", "Cd", "Cd", "Cd", "Cd", "Cd", "Cd", "Cd", "Cd", "Cd", "Cd", "Cd", "Cd", "Cd", "Cd", "Cd"], "positions_angstrom": [[-3.49, 5.05, 5.707], [-8.991, 5.05, 5.707], [-14.493, 5.05, 5.707], [-19.994, 5.05, 5.707], [-2.012, 2.463, 5.707], [-7.513, 2.463, 5.707], [-13.014, 2.463, 5.707], [-18.516, 2.463, 5.707], [-3.68, 3.239, 5.5], [-9.181, 3.239, 5.5], [-14.682, 3.239, 5.5], [-20.184, 3.239, 5.5], [-1.822, 0.653, 5.5], [-7.324, 0.653, 5.5], [-12.825, 0.653, 5.5], [-18.327, 0.653, 5.5], [-4.595, 2.587, 7.051], [-10.097, 2.587, 7.051], [-15.598, 2.587, 7.051], [-21.1, 2.587, 7.051], [-4.59, 0.642, 7.08], [-10.091, 0.642, 7.08], [-15.593, 0.642, 7.08], [-21.094, 0.642, 7.08], [-0.906, 0.001, 7.051], [-6.408, 0.001, 7.051], [-11.909, 0.001, 7.051], [-17.41, 0.001, 7.051], [-0.912, 3.228, 7.08], [-6.413, 3.228, 7.08], [-11.914, 3.228, 7.08], [-17.416, 3.228, 7.08], [-3.668, 5.164, 8.689], [-9.169, 5.164, 8.689], [-14.67, 5.164, 8.689], [-20.172, 5.164, 8.689], [-1.834, 2.578, 8.689], [-7.335, 2.578, 8.689], [-12.837, 2.578, 8.689], [-18.338, 2.578, 8.689], [-3.668, 3.215, 8.689], [-9.169, 3.215, 8.689], [-14.67, 3.215, 8.689], [-20.172, 3.215, 8.689], [-1.834, 0.629, 8.689], [-7.335, 0.629, 8.689], [-12.837, 0.629, 8.689], [-18.338, 0.629, 8.689], [-0.914, 5.17, 10.277], [-6.414, 5.166, 10.267], [-11.92, 5.165, 10.268], [-17.433, 5.169, 10.277], [-4.572, 2.582, 10.278], [-10.086, 2.578, 10.268], [-15.591, 2.58, 10.267], [-21.09, 2.584, 10.279], [-0.922, 3.218, 10.289], [-6.413, 3.215, 10.275], [-11.921, 3.215, 10.273], [-17.425, 3.218, 10.273], [-4.581, 0.631, 10.274], [-10.085, 0.629, 10.274], [-15.592, 0.629, 10.275], [-21.084, 0.632, 10.288], [-3.658, 0.002, 11.864], [-9.166, -0.007, 11.862], [-14.673, -0.006, 11.864], [-20.199, 0.004, 11.908], [-1.804, 2.59, 11.912], [-7.334, 2.58, 11.863], [-12.84, 2.579, 11.861], [-18.347, 2.588, 11.862], [-3.641, 3.227, 11.904], [-9.161, 3.221, 11.889], [-14.664, 3.222, 11.886], [-20.174, 3.227, 11.892], [-1.832, 0.641, 11.891], [-7.341, 0.635, 11.886], [-12.845, 0.635, 11.888], [-18.363, 0.64, 11.901], [-4.63, 2.55, 13.416], [-10.137, 2.547, 13.411], [-15.648, 2.55, 13.406], [-21.074, 2.574, 13.486], [-4.597, 0.657, 13.411], [-10.103, 0.651, 13.404], [-15.608, 0.654, 13.406], [-21.138, 0.66, 13.488], [-0.922, 5.158, 13.474], [-6.356, 5.134, 13.404], [-11.869, 5.132, 13.407], [-17.378, 5.135, 13.415], [-0.863, 3.245, 13.494], [-6.401, 3.24, 13.404], [-11.904, 3.237, 13.402], [-17.408, 3.242, 13.407], [-3.291, 5.201, 15.221], [-1.768, 7.584, 15.38], [-6.224, 5.381, 16.415], [-4.526, 8.039, 16.377], [-8.99, 5.291, 15.316], [-7.434, 7.813, 15.336], [-11.857, 5.496, 16.428], [-10.165, 8.078, 16.434], [-14.574, 5.228, 15.335], [-13.027, 7.877, 15.309], [-17.483, 5.428, 16.387], [-15.803, 7.966, 16.411], [-20.228, 4.994, 15.364], [-18.708, 7.761, 15.211], [-3.787, 6.466, 18.749], [-2.26, 9.081, 18.522], [-7.118, 6.651, 18.852], [-5.45, 9.156, 18.929], [-10.204, 6.489, 18.857], [-8.536, 9.208, 18.662], [-13.53, 6.629, 18.652], [-11.874, 9.08, 18.851], [-16.629, 6.594, 18.929], [-14.965, 9.255, 18.848], [-19.817, 6.486, 18.491], [-18.331, 9.058, 18.766], [-0.79, 6.46, 18.149], [-21.307, 9.025, 17.938], [-2.394, 5.662, 21.434], [-0.822, 8.248, 21.434], [-5.538, 5.662, 21.434], [-3.966, 8.248, 21.434], [-8.682, 5.662, 21.434], [-7.11, 8.248, 21.434], [-11.825, 5.662, 21.434], [-10.253, 8.248, 21.434], [-14.969, 5.662, 21.434], [-13.397, 8.248, 21.434], [-18.112, 5.662, 21.434], [-16.541, 8.248, 21.434], [-21.256, 5.662, 21.434], [-19.684, 8.248, 21.434], [-3.966, 6.524, 24.219], [-2.394, 9.111, 24.219], [-7.11, 6.524, 24.219], [-5.538, 9.111, 24.219], [-10.253, 6.524, 24.219], [-8.682, 9.111, 24.219], [-13.397, 6.524, 24.219], [-11.825, 9.111, 24.219], [-16.541, 6.524, 24.219], [-14.969, 9.111, 24.219], [-19.684, 6.524, 24.219], [-18.112, 9.111, 24.219], [-0.822, 6.524, 24.219], [-21.256, 9.111, 24.219]]}, "structure_relaxed_by_DFT": {"cell_angstrom": [[0.0, 5.173, 0.0], [-22.006, 0.0, 0.0], [0.0, 0.0, 29.719]], "elements": ["Ga", "Ga", "Ga", "Ga", "Ga", "Ga", "Ga", "Ga", "N", "N", "N", "N", "N", "N", "N", "N", "Ga", "Ga", "Ga", "Ga", "N", "N", "N", "N", "Ga", "Ga", "Ga", "Ga", "N", "N", "N", "N", "Ga", "Ga", "Ga", "Ga", "Ga", "Ga", "Ga", "Ga", "N", "N", "N", "N", "N", "N", "N", "N", "Ga", "Ga", "Ga", "Ga", "Ga", "Ga", "Ga", "Ga", "N", "N", "N", "N", "N", "N", "N", "N", "Ga", "Ga", "Ga", "Ga", "Ga", "Ga", "Ga", "Ga", "N", "N", "N", "N", "N", "N", "N", "N", "Ga", "Ga", "Ga", "Ga", "N", "N", "N", "N", "Ga", "Ga", "Ga", "Ga", "N", "N", "N", "N", "Cd", "Cd", "Cd", "Cd", "Cd", "Cd", "Cd", "Cd", "Cd", "Cd", "Cd", "Cd", "Cd", "Cd", "Cd", "Cd", "Cd", "Cd", "Cd", "Cd", "Cd", "Cd", "Cd", "Cd", "Cd", "Cd", "Cd", "Cd", "Cd", "Cd", "Cd", "Cd", "Cd", "Cd", "Cd", "Cd", "Cd", "Cd", "Cd", "Cd", "Cd", "Cd", "Cd", "Cd", "Cd", "Cd", "Cd", "Cd", "Cd", "Cd", "Cd", "Cd", "Cd", "Cd", "Cd", "Cd"], "positions_angstrom": [[-3.49, 5.05, 5.707], [-8.991, 5.05, 5.707], [-14.493, 5.05, 5.707], [-19.994, 5.05, 5.707], [-2.012, 2.463, 5.707], [-7.513, 2.463, 5.707], [-13.014, 2.463, 5.707], [-18.516, 2.463, 5.707], [-3.68, 3.239, 5.5], [-9.181, 3.239, 5.5], [-14.682, 3.239, 5.5], [-20.184, 3.239, 5.5], [-1.822, 0.653, 5.5], [-7.324, 0.653, 5.5], [-12.825, 0.653, 5.5], [-18.327, 0.653, 5.5], [-4.595, 2.587, 7.051], [-10.097, 2.587, 7.051], [-15.598, 2.587, 7.051], [-21.1, 2.587, 7.051], [-4.59, 0.642, 7.08], [-10.091, 0.642, 7.08], [-15.593, 0.642, 7.08], [-21.094, 0.642, 7.08], [-0.906, 0.001, 7.051], [-6.408, 0.001, 7.051], [-11.909, 0.001, 7.051], [-17.41, 0.001, 7.051], [-0.912, 3.228, 7.08], [-6.413, 3.228, 7.08], [-11.914, 3.228, 7.08], [-17.416, 3.228, 7.08], [-3.668, 5.164, 8.689], [-9.169, 5.164, 8.689], [-14.67, 5.164, 8.689], [-20.172, 5.164, 8.689], [-1.834, 2.578, 8.689], [-7.335, 2.578, 8.689], [-12.837, 2.578, 8.689], [-18.338, 2.578, 8.689], [-3.668, 3.215, 8.689], [-9.169, 3.215, 8.689], [-14.67, 3.215, 8.689], [-20.172, 3.215, 8.689], [-1.834, 0.629, 8.689], [-7.335, 0.629, 8.689], [-12.837, 0.629, 8.689], [-18.338, 0.629, 8.689], [-0.915, 5.179, 10.288], [-6.411, 5.164, 10.266], [-11.92, 5.162, 10.27], [-17.44, 5.168, 10.286], [-4.567, 2.583, 10.286], [-10.087, 2.576, 10.269], [-15.596, 2.576, 10.265], [-21.093, 2.592, 10.286], [-0.921, 3.228, 10.279], [-6.409, 3.216, 10.262], [-11.916, 3.217, 10.255], [-17.421, 3.221, 10.257], [-4.585, 0.635, 10.257], [-10.09, 0.63, 10.256], [-15.598, 0.629, 10.262], [-21.086, 0.642, 10.278], [-3.653, 0.006, 11.852], [-9.165, -0.011, 11.848], [-14.671, -0.012, 11.857], [-20.215, 0.017, 11.917], [-1.795, 2.606, 11.917], [-7.337, 2.576, 11.856], [-12.842, 2.574, 11.847], [-18.355, 2.59, 11.851], [-3.641, 3.232, 11.894], [-9.164, 3.22, 11.872], [-14.664, 3.219, 11.866], [-20.173, 3.244, 11.874], [-1.835, 0.659, 11.876], [-7.344, 0.634, 11.866], [-12.844, 0.633, 11.872], [-18.369, 0.644, 11.893], [-4.626, 2.552, 13.426], [-10.148, 2.547, 13.401], [-15.658, 2.538, 13.378], [-21.051, 2.622, 13.515], [-4.593, 0.652, 13.384], [-10.085, 0.649, 13.377], [-15.598, 0.643, 13.388], [-21.158, 0.698, 13.475], [-0.962, 5.213, 13.523], [-6.351, 5.128, 13.38], [-11.861, 5.134, 13.404], [-17.385, 5.135, 13.424], [-0.852, 3.288, 13.475], [-6.414, 3.232, 13.389], [-11.922, 3.236, 13.376], [-17.416, 3.235, 13.384], [-3.235, 5.262, 15.208], [-1.746, 7.634, 15.358], [-6.068, 5.508, 16.261], [-4.494, 8.057, 16.208], [-8.931, 5.44, 15.327], [-7.429, 8.01, 15.393], [-11.818, 5.553, 16.235], [-10.212, 8.136, 16.237], [-14.596, 5.412, 15.396], [-13.084, 8.027, 15.32], [-17.532, 5.459, 16.209], [-15.946, 8.072, 16.258], [-20.28, 5.03, 15.359], [-18.779, 7.837, 15.2], [-3.893, 6.423, 18.577], [-2.322, 9.092, 18.134], [-7.168, 6.56, 18.707], [-5.562, 9.079, 18.699], [-10.215, 6.441, 18.621], [-8.607, 9.125, 18.548], [-13.463, 6.544, 18.54], [-11.855, 9.028, 18.614], [-16.513, 6.503, 18.707], [-14.908, 9.157, 18.707], [-19.735, 6.51, 18.126], [-18.177, 9.017, 18.586], [-0.783, 6.525, 18.352], [-21.276, 9.116, 18.218], [-2.393, 5.626, 21.179], [-0.822, 8.213, 21.179], [-5.537, 5.626, 21.179], [-3.965, 8.213, 21.179], [-8.681, 5.626, 21.179], [-7.109, 8.213, 21.179], [-11.824, 5.626, 21.179], [-10.252, 8.213, 21.179], [-14.968, 5.626, 21.179], [-13.396, 8.213, 21.179], [-18.112, 5.626, 21.179], [-16.54, 8.213, 21.179], [-21.255, 5.626, 21.179], [-19.684, 8.213, 21.179], [-3.965, 6.488, 23.965], [-2.393, 9.075, 23.965], [-7.109, 6.488, 23.965], [-5.537, 9.075, 23.965], [-10.252, 6.488, 23.965], [-8.681, 9.075, 23.965], [-13.396, 6.488, 23.965], [-11.824, 9.075, 23.965], [-16.54, 6.488, 23.965], [-14.968, 9.075, 23.965], [-19.684, 6.488, 23.965], [-18.112, 9.075, 23.965], [-0.822, 6.488, 23.965], [-21.255, 9.075, 23.965]]}, "work_of_adhesion_is_capped": "The calculated work to part is larger than the metal's own work of cohesion, so the work of adhesion is the latter. The work to part is the interface's, and a margin of under about 0.1 J/m² doesn't settle which would break first.", "notes_on_the_results": {"warnings": ["The first layer's atoms have moved sideways against one another by 0.6 Å in rms, so that layer has turned or rearranged under the rest of the film, and the results are for that structure. In PET-MAD this placing takes 0.75 J/m² to part, against a median of 0.75 for all 16.", "To fit the cell, the film's area is enlarged by over 5%. The metal's surface energy is that strained film's. The comparison with measurements used unstrained ones, so it doesn't test this one.", "The work to part, the contact angle and any cap on the work of adhesion are the strained film's too. A thick film or a drop would shed the strain, and its values would need a less strained cell."]}, "run_times": ["search of a film's placings with PET-MAD (152 atoms): 126 s on 16 vCPUs (Intel Xeon).", "r²SCAN+rVV10 relaxation of a slab, 5 runs (56 to 152 atoms): 41 to 871 s each on 16 vCPUs (AMD EPYC, Intel Xeon).", "r²SCAN+rVV10 levels of a slab (152 atoms): 114 s on 16 vCPUs (Intel Xeon).", "r²SCAN+rVV10 relaxation of a metal's crystal and slab, 4 runs (2 atoms): 20 to 74 s each on 16 vCPUs (AMD EPYC, Intel Xeon)."]}